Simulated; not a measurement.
{"formula": "RbNaNpO4", "space_group": "I4mm", "property": "magnetic ground state among collinear orders", "method": {"name": "r²SCAN", "program": "dft", "known_error": "On compounds of Ce, Yb and the actinides in our tests, it told rightly whether a magnet has a net moment or is an antiferromagnet in 29 of 41, and gave moments to 30 of 43 that have no magnetic order."}, "notes": ["The moments are spins alone, and a site's is that within a sphere whose radius is about 0.4 of its atom's shortest bond.", "A label such as O1 counts that element's sites, in the structure's order.", "The values with spin–orbit coupling rest on a further run, with no atom moved and the spins started along c. All the others leave it out. A small change in an actinide's spin doesn't show that the coupling matters little.", "A partly filled 5f shell has several states in r²SCAN, and a calculation can end in one that is up to 0.1 eV per atom above the lowest, with another gap and another ranking of the magnetic orders.", "The moments on neptunium are the spins alone, without the orbital moment, which opposes the spin and is usually as large or larger. The real moments on neptunium, and their order, may be quite different, or they may vanish.", "r²SCAN puts the filled 5f levels of neptunium too high and the empty ones too low, so the real gap may be much wider than r²SCAN's, as it was by 1.5 to 2 eV in our tests of three dioxides.", "With spin–orbit coupling a gap in r²SCAN is usually too narrow, so it needn't be nearer the real one than the gap without."], "caution": "Some of these results are doubtful; see the notes after them.", "values": {"magnetic_order": "antiferromagnetic", "kind_of_order_is_decided_in_this_method": true, "net_moment_μB_per_formula_unit": 0.0, "site_moments_μB": {"Np": [0.91, -0.91], "O1": [0.04, -0.04], "O2": [0.04, -0.04]}, "with_spin_orbit": {"sizes_of_spin_moments_μB": {"Np": 0.86}}, "without_it_on_the_same_k_points": {"sizes_of_spin_moments_μB": {"Np": 0.91}}, "list_of_orders": [{"order": "the ground state's order (spins opposed in all of the Np–Np pairs at 4.32 Å and half at 7.49 Å)", "energy_meV_per_magnetic_atom": -12.2}, {"order": "spins opposed in half of the Np–Np pairs at 4.32 Å and half at 7.49 Å", "energy_meV_per_magnetic_atom": -6.1}, {"order": "spins opposed in none of the Np–Np pairs at 4.32 Å and all at 7.49 Å", "energy_meV_per_magnetic_atom": -0.1}, {"order": "parallel spins", "energy_meV_per_magnetic_atom": 0}]}, "structure": {"cell": {"a": 4.321, "c": 13.677}, "sites": [["Rb", "2a", 0, 0, 0], ["Na", "2a", 0, 0, 0.2667], ["Np", "2a", 0, 0, 0.6623], ["O", "2a", 0, 0, 0.5243], ["O", "2a", 0, 0, 0.7997], ["O", "4b", 0, 0.5, 0.1664]], "relaxed_in": "r²SCAN", "starting_structure": "a calculated one from the Alexandria database"}, "ground_state": {"method": "r²SCAN", "program": "dft", "energy_above_hull_meV_per_atom": 65}, "notes_on_the_results": {"notes": ["By their coarse meshes of k-points, the list's energies can be several meV off.", "Spins are opposed in all of the Np–Np pairs at 4.32 Å and in none at 6.11 Å. The spins form alternating (110) layers, 3.1 Å apart. The pairs that O bridges at over 140° are Np–O–Np at 4.32 Å (177°), all opposed.", "This is the lowest state found from five collinear starts. The list's distances and energies, per Np, are from rougher runs with fewer k-points, on the structure relaxed from parallel spins. With the full k-points, and relaxed only where that promised a gain, this state lies 12.2 meV per Np below parallel spins. Relaxing this order promised next to no gain, so its structure is the one to which the parallel start relaxed. The list leaves out the state without moments, which lies at +636."]}}